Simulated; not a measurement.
{"series": "elimination from an adsorbed fragment, as the site's atoms change (reaction: PH₂* + H* → PH* + H₂(g); crystal: Si; face: (001)-2×1; cover of the other sites: H; site: the two atoms of one dimer)", "what_changes": "the site's atoms", "about": "These values are gathered from the members' own records, and the series may have further members that aren't given here. A pair of members is compared in the methods that have both. The methods disagree on it if two put it in opposite orders, each by more than any stated margin, and it's otherwise too close to tell if one is within that margin. Signs are counted likewise. A percentage is null where the mean size is within the margin. Agreement between methods doesn't show that they're right.", "quantities": [{"quantity": "the barrier from the lowest earlier minimum on the surface to the saddle, in eV", "methods_and_checks": [{"for": ["at the two atoms of one dimer (Ge–PH₂ and Ge–H)"], "about": "Plane-wave PAW DFT on slabs in the DFT code, with no zero-point terms. A learned potential proposed the structures, r²SCAN+rVV10 converged them, and any other method is a single point on those. This sort of step hasn't been checked against measurements. Where 17 of our saddles' energies from the gas were set against experiments, mostly for small molecules on silicon and metals, r²SCAN+rVV10 was off by 0.38 eV on average (70% of their mean size), and too low in 16. On the same structures the error was 0.30 eV (55%) in rev-vdW-DF2, 0.28 eV (51%) in RPBE. RPBE has no dispersion term, so can put a state that dispersion binds, as it does a large adsorbed molecule, far too high. The methods' agreement is therefore also counted without it."}, {"for": ["at the two atoms of one dimer (Si–PH₂ and Si–H)"], "about": "Plane-wave PAW DFT on slabs in the DFT code, with no zero-point terms. A learned potential proposed the structures, r²SCAN+rVV10 converged them, and any other method is a single point on those. This sort of step hasn't been checked against measurements. Where 17 of our saddles' energies from the gas were set against experiments, mostly for small molecules on silicon and metals, r²SCAN+rVV10 was off by 0.38 eV on average (70% of their mean size), and too low in 16. On the same structures the error was 0.30 eV (55%) in rev-vdW-DF2, 0.28 eV (51%) in RPBE. RPBE has no dispersion term, so can put a state that dispersion binds, as it does a large adsorbed molecule, far too high. The methods' agreement is therefore also counted without it. A value “on a cluster” is a hybrid's on the slab, corrected to the named method on a cluster that is cut from it, and so isn't independent of that hybrid's."}], "members": [{"member": "at the two atoms of one dimer (Ge–PH₂ and Ge–H)", "note": "Its own record lists a doubt.", "r²SCAN+rVV10": 2.12, "HSE06-D3(BJ)": 2.19, "rev-vdW-DF2": 1.88, "RPBE": 1.91}, {"member": "at the two atoms of one dimer (Si–PH₂ and Si–H)", "note": "Its own record lists a doubt.", "r²SCAN+rVV10": 2.45, "HSE06-D3(BJ)": 2.5, "rev-vdW-DF2": 2.29, "RPBE": 2.31}], "agreement": {"margin": 0.03, "all methods but RPBE": {"on_each_member's_sign": {"agree": 2, "disagree": 0}, "on_each_pair's_order": {"agree": 1, "disagree": 0}}, "all methods": {"on_each_member's_sign": {"agree": 2, "disagree": 0}, "on_each_pair's_order": {"agree": 1, "disagree": 0}}, "HSE06-D3(BJ) against r²SCAN+rVV10": {"on_each_member's_sign": {"agree": 2, "disagree": 0}, "on_each_pair's_order": {"agree": 1, "disagree": 0}, "mean_difference": 0.06, "mean_absolute_difference_as_percent_of_the_mean_size": 2.6, "mean_absolute_difference_in_changes_between_members_as_percent_of_their_mean_size": 6.1}, "rev-vdW-DF2 against r²SCAN+rVV10": {"on_each_member's_sign": {"agree": 2, "disagree": 0}, "on_each_pair's_order": {"agree": 1, "disagree": 0}, "mean_difference": -0.2, "mean_absolute_difference_as_percent_of_the_mean_size": 8.8, "mean_absolute_difference_in_changes_between_members_as_percent_of_their_mean_size": 24.2}, "RPBE against r²SCAN+rVV10": {"on_each_member's_sign": {"agree": 2, "disagree": 0}, "on_each_pair's_order": {"agree": 1, "disagree": 0}, "mean_difference": -0.175, "mean_absolute_difference_as_percent_of_the_mean_size": 7.7, "mean_absolute_difference_in_changes_between_members_as_percent_of_their_mean_size": 21.2}}}, {"quantity": "the largest rise on the whole way from the reactants to the products, any desorption included, in eV", "methods_and_checks": [{"for": ["at the two atoms of one dimer (Ge–PH₂ and Ge–H)"], "about": "Plane-wave PAW DFT on slabs in the DFT code, with no zero-point terms. A learned potential proposed the structures, r²SCAN+rVV10 converged them, and any other method is a single point on those. This sort of step hasn't been checked against measurements. Where 17 of our saddles' energies from the gas were set against experiments, mostly for small molecules on silicon and metals, r²SCAN+rVV10 was off by 0.38 eV on average (70% of their mean size), and too low in 16. On the same structures the error was 0.30 eV (55%) in rev-vdW-DF2, 0.28 eV (51%) in RPBE. RPBE has no dispersion term, so can put a state that dispersion binds, as it does a large adsorbed molecule, far too high. The methods' agreement is therefore also counted without it."}, {"for": ["at the two atoms of one dimer (Si–PH₂ and Si–H)"], "about": "Plane-wave PAW DFT on slabs in the DFT code, with no zero-point terms. A learned potential proposed the structures, r²SCAN+rVV10 converged them, and any other method is a single point on those. This sort of step hasn't been checked against measurements. Where 17 of our saddles' energies from the gas were set against experiments, mostly for small molecules on silicon and metals, r²SCAN+rVV10 was off by 0.38 eV on average (70% of their mean size), and too low in 16. On the same structures the error was 0.30 eV (55%) in rev-vdW-DF2, 0.28 eV (51%) in RPBE. RPBE has no dispersion term, so can put a state that dispersion binds, as it does a large adsorbed molecule, far too high. The methods' agreement is therefore also counted without it. A value “on a cluster” is a hybrid's on the slab, corrected to the named method on a cluster that is cut from it, and so isn't independent of that hybrid's."}], "members": [{"member": "at the two atoms of one dimer (Ge–PH₂ and Ge–H)", "note": "Its own record lists a doubt.", "r²SCAN+rVV10": 2.12, "HSE06-D3(BJ)": 2.19, "rev-vdW-DF2": 1.99, "RPBE": 1.91}, {"member": "at the two atoms of one dimer (Si–PH₂ and Si–H)", "note": "Its own record lists a doubt.", "r²SCAN+rVV10": 2.45, "HSE06-D3(BJ)": 2.5, "rev-vdW-DF2": 2.29, "RPBE": 2.31}], "agreement": {"margin": 0.03, "all methods but RPBE": {"on_each_member's_sign": {"agree": 2, "disagree": 0}, "on_each_pair's_order": {"agree": 1, "disagree": 0}}, "all methods": {"on_each_member's_sign": {"agree": 2, "disagree": 0}, "on_each_pair's_order": {"agree": 1, "disagree": 0}}, "HSE06-D3(BJ) against r²SCAN+rVV10": {"on_each_member's_sign": {"agree": 2, "disagree": 0}, "on_each_pair's_order": {"agree": 1, "disagree": 0}, "mean_difference": 0.06, "mean_absolute_difference_as_percent_of_the_mean_size": 2.6, "mean_absolute_difference_in_changes_between_members_as_percent_of_their_mean_size": 6.1}, "rev-vdW-DF2 against r²SCAN+rVV10": {"on_each_member's_sign": {"agree": 2, "disagree": 0}, "on_each_pair's_order": {"agree": 1, "disagree": 0}, "mean_difference": -0.145, "mean_absolute_difference_as_percent_of_the_mean_size": 6.3, "mean_absolute_difference_in_changes_between_members_as_percent_of_their_mean_size": 9.1}, "RPBE against r²SCAN+rVV10": {"on_each_member's_sign": {"agree": 2, "disagree": 0}, "on_each_pair's_order": {"agree": 1, "disagree": 0}, "mean_difference": -0.175, "mean_absolute_difference_as_percent_of_the_mean_size": 7.7, "mean_absolute_difference_in_changes_between_members_as_percent_of_their_mean_size": 21.2}}}, {"quantity": "the reaction energy, in eV", "methods_and_checks": [{"for": ["at the two atoms of one dimer (Ge–PH₂ and Ge–H)"], "about": "Plane-wave PAW DFT on slabs in the DFT code, with no zero-point terms. A learned potential proposed the structures, r²SCAN+rVV10 converged them, and any other method is a single point on those. This sort of step hasn't been checked against measurements. Where 17 of our saddles' energies from the gas were set against experiments, mostly for small molecules on silicon and metals, r²SCAN+rVV10 was off by 0.38 eV on average (70% of their mean size), and too low in 16. On the same structures the error was 0.30 eV (55%) in rev-vdW-DF2, 0.28 eV (51%) in RPBE. RPBE has no dispersion term, so can put a state that dispersion binds, as it does a large adsorbed molecule, far too high. The methods' agreement is therefore also counted without it."}, {"for": ["at the two atoms of one dimer (Si–PH₂ and Si–H)"], "about": "Plane-wave PAW DFT on slabs in the DFT code, with no zero-point terms. A learned potential proposed the structures, r²SCAN+rVV10 converged them, and any other method is a single point on those. This sort of step hasn't been checked against measurements. Where 17 of our saddles' energies from the gas were set against experiments, mostly for small molecules on silicon and metals, r²SCAN+rVV10 was off by 0.38 eV on average (70% of their mean size), and too low in 16. On the same structures the error was 0.30 eV (55%) in rev-vdW-DF2, 0.28 eV (51%) in RPBE. RPBE has no dispersion term, so can put a state that dispersion binds, as it does a large adsorbed molecule, far too high. The methods' agreement is therefore also counted without it. A value “on a cluster” is a hybrid's on the slab, corrected to the named method on a cluster that is cut from it, and so isn't independent of that hybrid's."}], "members": [{"member": "at the two atoms of one dimer (Ge–PH₂ and Ge–H)", "note": "Its own record lists a doubt.", "r²SCAN+rVV10": 1.09, "HSE06-D3(BJ)": 1.19, "rev-vdW-DF2": 0.98, "RPBE": 0.93}, {"member": "at the two atoms of one dimer (Si–PH₂ and Si–H)", "note": "Its own record lists a doubt.", "r²SCAN+rVV10": 1.14, "CCSD(T) on a cluster": 1.24, "HSE06-D3(BJ)": 1.22, "rev-vdW-DF2": 1.07, "RPBE": 0.99, "ωB97M-V on a cluster": 1.3}], "agreement": {"margin": 0.03, "all methods but RPBE and CCSD(T) on a cluster and ωB97M-V on a cluster": {"on_each_member's_sign": {"agree": 2, "disagree": 0}, "on_each_pair's_order": {"agree": 0, "disagree": 0, "too_close_to_tell": 1}}, "all methods": {"on_each_member's_sign": {"agree": 2, "disagree": 0}, "on_each_pair's_order": {"agree": 0, "disagree": 0, "too_close_to_tell": 1}}, "HSE06-D3(BJ) against r²SCAN+rVV10": {"on_each_member's_sign": {"agree": 2, "disagree": 0}, "on_each_pair's_order": {"agree": 0, "disagree": 0, "too_close_to_tell": 1}, "mean_difference": 0.09, "mean_absolute_difference_as_percent_of_the_mean_size": 8.1, "mean_absolute_difference_in_changes_between_members_as_percent_of_their_mean_size": 40.0}, "rev-vdW-DF2 against r²SCAN+rVV10": {"on_each_member's_sign": {"agree": 2, "disagree": 0}, "on_each_pair's_order": {"agree": 1, "disagree": 0}, "mean_difference": -0.09, "mean_absolute_difference_as_percent_of_the_mean_size": 8.1, "mean_absolute_difference_in_changes_between_members_as_percent_of_their_mean_size": 80.0}, "RPBE against r²SCAN+rVV10": {"on_each_member's_sign": {"agree": 2, "disagree": 0}, "on_each_pair's_order": {"agree": 1, "disagree": 0}, "mean_difference": -0.155, "mean_absolute_difference_as_percent_of_the_mean_size": 13.9, "mean_absolute_difference_in_changes_between_members_as_percent_of_their_mean_size": 20.0}}}]}